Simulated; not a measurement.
{"formula": "Tm2Mo3Si4", "space_group": "P2_1/c", "property": "surface energy and work function", "of": {"face": "(1 0 0)", "termination": "Si, with Tm at 0.66 Å beneath it as cut"}, "method": {"name": "r²SCAN on a slab", "program": "our DFT code", "known_error": "In our r²SCAN tests, work functions were 0.2 eV too low on average and up to 0.7 (37 faces of 16 crystals), and five elements' mean surface energies within 21% of measurement; compounds' are untested."}, "notes": ["The surface stress is rough: in our test on one face of a metal, it went from 0.8 to 1.9 N/m with the mesh and the thickness.", "The slab is bare and stoichiometric. A learned potential (PET-OMat) chose its cut and starting positions, from which r²SCAN relaxed it. A reconstruction may have been missed, and no other thickness was tried.", "The remaining notes are on the crystal's structure and ground state.", "A real form can lie above another if it is made at high pressure or temperature. DFT can also misrank two forms, as r²SCAN puts rutile above anatase, and hcp Co above bcc.", "Tm is calculated as trivalent, with its 4f electrons held in the core, so their moment and levels are left out. Its PAW file is pslibrary's, regenerated with an added f projector that was set by agreement with VASP."], "caution": "The crystal's structure or ground state is in some doubt; see the notes after the results.", "values": {"surface_energy_J_per_m2": 1.79, "work_function_eV": 4.29, "tensile_surface_stress_averaged_over_directions_N_per_m": 2.3, "outer_atoms_move_out_from_slab_middle_A": {"Si": -0.02}}, "structure": {"cell": {"a": 6.798, "b": 6.86, "c": 6.673, "beta": 108.84}, "sites": [["Tm", "4e", 0.3084, 0.1706, 0.4378], ["Mo", "2a", 0, 0, 0], ["Mo", "4e", 0.2518, 0.6631, 0.2515], ["Si", "4e", 0.0038, 0.6311, 0.872], ["Si", "4e", 0.4113, 0.5435, 0.6334]], "relaxed_in": "r²SCAN", "starting_structure": "a calculated one from the Materials Project", "slab": {"atoms": 36, "thickness_A": 12.9, "surface_cell": {"a": 6.67, "b": 6.86, "gamma": 90.0}}}, "ground_state": {"method": "r²SCAN", "program": "our DFT code", "energy_above_hull_meV_per_atom": 7, "magnetic_order_without_4f_moments": "none"}, "notes_on_the_results": {"notes": ["The cut breaks 17.5 Tm–Si (2.88 to 3.01 Å), 8.7 Mo–Si (2.59 Å), 8.7 Tm–Mo (3.25 Å), 4.4 Si–Si (2.52 Å) and 4.4 Tm–Tm (3.40 Å) bonds per nm², for the two new faces together.", "The remaining notes are on the crystal's structure and ground state.", "The crystal lies 7 meV per atom above another structure of this formula, one built by analogy with a form of Lu₂Mo₃Si₄, in space group Pnma."]}, "run_times": {"this_property": ["The learned potential PET-OMat, first guess at the structure, which DFT may not use (18 atoms): 8 s on 4 vCPUs (AMD EPYC).", "The learned potential PET-OMat, screening and relaxations of candidate slabs, 3 runs (at most 112 atoms): from 85 s (1 face) to 4.3 min (15 faces) on 16 vCPUs (AMD EPYC), summing to 7.2 min.", "Our DFT code, r²SCAN relaxation in a fixed cell, 4 runs (cell with vacuum): from 39 s (36 atoms, 36 k-points, 6 steps) to 2.5 min (72 atoms, 18 k-points, 6 steps) on 16 vCPUs, summing to 5.9 min.", "Our DFT code, r²SCAN single point, 8 runs: from 16 s (18 atoms, 720 k-points) to 4.8 min (72 atoms, 32 k-points, cell with vacuum) on 16 vCPUs, summing to 14 min.", "Together these used 7.2 vCPU-hours.", "These runs were for 4 cuts of its faces together."]}}